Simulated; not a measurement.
{"formula": "Pb2TeO5", "space_group": "C2/c", "property": "electronic permittivity and Born charges", "method": {"name": "HSE06 perturbation theory, with the ions held, on the structure from r²SCAN", "program": "dft", "known_error": "In our tests of HSE06 on 19 crystals without moments, the electronic permittivity was typically 2% from the measured one, and at worst 35% too low."}, "notes": ["Those differ slightly, which adds to the error of any difference between the runs, and can by itself fail a check.", "The indices and the reflectance, at normal incidence, hold well below the gap and above the vibrations, and the polarisability is by Clausius and Mossotti's relation. A single permittivity is a mean over directions, and the single index and the reflectance follow from the mean electronic permittivity. The principal indices are listed lowest first, and the birefringence is their spread.", "Tensors have x along a and y in the plane of a and b, and a Born tensor is that of the atom at its site's listed position, with a row for each direction of the field. An element's sites are numbered in the structure's order.", "The structure's stability wasn't tested in HSE06.", "The values leave out spin–orbit coupling.", "The remaining notes are on the crystal's structure and ground state.", "The gap in r²SCAN is typically 20 to 30% too narrow, by our tests.", "With spin–orbit coupling a gap in r²SCAN is usually too narrow, so it needn't be nearer the real one than the gap without."], "caution": "Some of these results are doubtful; see the notes after them.", "structure": {"cell": {"a": 13.125, "b": 5.761, "c": 7.564, "beta": 123.87}, "sites": [["Pb", "8f", 0.1587, 0.4907, 0.0026], ["Te", "4a", 0, 0, 0], ["O", "4e", 0, 0.1247, 0.25], ["O", "8f", 0.0553, 0.2978, 0.6282], ["O", "8f", 0.165, 0.1102, 0.1304]], "relaxed_in": "r²SCAN", "starting_structure": "a measured one from the Crystallography Open Database"}, "values": {"electronic_permittivity": 5.02, "refractive_index": 2.24, "principal_refractive_indices": [2.203, 2.239, 2.283], "birefringence": 0.08, "reflectance_below_the_gap": 0.147, "electronic_polarisability_Å3_per_formula_unit": 16.2, "electronic_permittivity_tensor": [[4.86, 0, -0.04], [0, 5.21, 0], [-0.04, 0, 5.0]], "born_charges_e": [{"site": "Pb", "mean": 3.4, "tensor": [[3.24, -0.08, 0.06], [-0.21, 3.55, 0.55], [0.11, 0.29, 3.41]]}, {"site": "Te", "mean": 5.72, "tensor": [[5.7, -0.28, -0.28], [0.35, 5.89, 0.39], [-0.53, 0.93, 5.57]]}, {"site": "O1", "mean": -2.57, "tensor": [[-2.15, 0, 1.1], [0, -2.14, 0], [1.04, 0, -3.4]]}, {"site": "O2", "mean": -2.51, "tensor": [[-2.54, -0.36, 0.11], [-0.38, -2.88, -0.36], [0.11, -0.42, -2.12]]}, {"site": "O3", "mean": -2.46, "tensor": [[-2.48, -0.31, -0.58], [-0.44, -2.54, 0.42], [-0.48, 0.38, -2.38]]}]}, "ground_state": {"method": "r²SCAN", "program": "dft", "energy_above_hull_meV_per_atom": 0, "magnetic_order": "none"}, "notes_on_the_results": {"notes": ["The field's k-mesh was a little too coarse. So HSE06's response is corrected by two thirds of the change that r²SCAN shows from that mesh to a converged one, since HSE06's electronic permittivity changed by about that share in our tests. Uncorrected, the mean electronic permittivity is 4.97."]}, "run_times": {"this_property": ["HSE06 single point (16 atoms, 24 k-points): 18 s on 16 vCPUs (AMD EPYC).", "HSE06 DFPT permittivity and Born charges with their ground state (16 atoms, 24 k-points): 53 min on 16 vCPUs (AMD EPYC).", "r²SCAN DFPT permittivity and Born charges with their ground state (16 atoms, 24 k-points): 53 s on 16 vCPUs (AMD EPYC).", "r²SCAN DFPT permittivity and Born charges with their ground state (16 atoms, 72 k-points, further k-points of its own for the field's response): 18 s on 16 vCPUs (AMD EPYC).", "Together these used 15 vCPU-hours."]}}